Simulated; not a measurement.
{"guest": "C", "face": "Ir(111)", "about": "C in place of Ir, from the face inwards. That bears on whether it gathers at the face of a growing film of Ir, or is buried in it. The face was cut from the crystal with a = 3.86 Å.", "method": "Plane-wave PAW DFT in VASP 6.6.1, with its usual datasets at 450 eV. rev-vdW-DF2 made the structures, from the proposals of the learned potential PET-MAD. RPBE, BEEF-vdW and r²SCAN+rVV10 are single points on those, with all lengths scaled to each one's own lattice. The face is an ideal one, in a small cell with no other defect, and energies are electronic unless they say otherwise. The slab is Ir54, 11.1 Å thick with its lowest 18 atoms held, in a cell of 0.58 nm² by 24.6 Å. Its k-mesh is 3×3 for structures and 4×4 shifted for energies, which are extrapolated from a Gaussian smearing of 0.2 eV, and have a dipole correction. The slab's runs have no spin, and each state was tested for a magnet from one start in rev-vdW-DF2. Against rev-vdW-DF2's, lengths are +0.7% in RPBE, +0.6% in BEEF-vdW, -0.4% in r²SCAN+rVV10. The guest is counted from CH4 less 2 H2, in the gas, and the atom that it replaces from solid Ir.", "search": "One Ir atom was replaced in each of 3 of its planes. At each site, PET-MAD relaxed 32 starts up to 1.5 Å off the site, and DFT the lowest one or two that stayed within 2.4 Å of it and left the other atoms on theirs. Any structure in which whole planes of the film had slid was set aside, even if lower, since these values are for the unfaulted film. The guest may be lower between the atoms, on top of the face, or where a neighbour has filled the site, none of which is sought here, and nor is any barrier.", "known_errors": ["Our check against measurements, mostly quoted ones, had only lone atoms in pure metals, with no halogen and only two on a lattice site. It added the interstitials' zero-point energies. For the deepest H's energy against the enthalpy of solution in the bulk, in 14 cases (H), rev-vdW-DF2 was off by a mean 0.11 eV (24% of their mean size), and by 21% in the changes between them, which met our mark. The first figure is 42% in RPBE, 52% in BEEF-vdW and 23% in r²SCAN+rVV10. For the face's state against the deepest, beside the enthalpy of segregation, in 15 cases (C, S, Si and H), rev-vdW-DF2 was off by a mean 0.29 eV (23% of their mean size), and by 56% in the changes between them, which missed our mark. The first figure is 25% in RPBE, 25% in BEEF-vdW and 30% in r²SCAN+rVV10. Those on a lattice site were off by 0.70 eV (50%) and 0.75 eV (79%), against measurements that we had marked beforehand as weak.", "In random samples, the differences between a case's states and tops moved by a mean 0.01 eV (1% of their mean size) and at most 0.10 eV, in 174 cases, with two more k-points each way in rev-vdW-DF2. Lone atoms' formation energies then moved by a mean 0.01 eV (1% of their mean size) and at most 0.14 eV, in 171 cases. The Bader charges' grid wasn't tested.", "Our DFT code, a second code with its own datasets, differed on the energies between states and tops by a mean 0.02 eV (1% of their mean size) and at most 0.14 eV, in 122 cases, and in r²SCAN+rVV10 by a mean 0.02 eV (1% of their mean size) and at most 0.15 eV, in 122 cases. It didn't repeat the formation energies.", "On lattice sites, a larger slab moved those differences in rev-vdW-DF2 by a mean 0.11 eV (13% of their mean size) and at most 0.53 eV, in 18 cases, and the formation energies by a mean 0.09 eV (5% of their mean size) and at most 0.59 eV, in 20 cases.", "Between the atoms, a larger slab moved those differences in rev-vdW-DF2 by a mean 0.08 eV (4% of their mean size) and at most 0.37 eV, in 9 cases, and the formation energies by a mean 0.05 eV (4% of their mean size) and at most 0.20 eV, in 9 cases.", "With three times the starts, on the same potential, 1 of 119 states and 1 of 15 tops were new or over 0.05 eV lower."], "sites": [{"site_under_the_outermost_atoms_Å": 0.0, "the_guest_lies": "beside or over the vacancy, rather than in it", "formation_energy_eV": {"rev-vdW-DF2": 3.77, "RPBE": 3.98, "BEEF-vdW": 3.72, "r²SCAN+rVV10": 4.08, "range": "0.36 eV, 9% of their mean size", "signs": "agree"}, "energy_over_that_at_4.4_Å_eV": {"rev-vdW-DF2": -0.8, "RPBE": -0.64, "BEEF-vdW": -0.8, "r²SCAN+rVV10": -0.74, "range": "0.16 eV, 21% of their mean size", "signs": "agree"}, "in_rev-vdW-DF2": {"move_off_the_site_Å": 1.78, "height_over_the_clean_face's_outermost_atoms_Å": -0.86, "nearest_neighbours_Å": {"Ir": [2.0, 2.0, 2.07, 2.07, 2.13]}, "bader_charge_e": -0.5, "largest_move_of_a_film_atom_Å": 0.2, "it_and_its_neighbours_Å": "C 0.00 0.00 -0.86; Ir -1.50 0.90 0.11; Ir 1.50 0.90 0.11; Ir 1.38 -0.82 -2.17; Ir -1.38 -0.82 -2.16; Ir 0.00 1.64 -2.21"}}, {"site_under_the_outermost_atoms_Å": 2.2, "the_guest_lies": "beside or over the vacancy, rather than in it", "formation_energy_eV": {"rev-vdW-DF2": 3.6, "RPBE": 3.63, "BEEF-vdW": 3.55, "r²SCAN+rVV10": 3.71, "range": "0.16 eV, 4% of their mean size", "signs": "agree"}, "energy_over_that_at_4.4_Å_eV": {"rev-vdW-DF2": -0.97, "RPBE": -0.98, "BEEF-vdW": -0.97, "r²SCAN+rVV10": -1.11, "range": "0.14 eV, 14% of their mean size", "signs": "agree"}, "in_rev-vdW-DF2": {"move_off_the_site_Å": 1.98, "height_over_the_clean_face's_outermost_atoms_Å": -0.98, "nearest_neighbours_Å": {"Ir": [1.99, 1.99, 2.02, 2.05, 2.05]}, "bader_charge_e": -0.48, "largest_move_of_a_film_atom_Å": 0.17, "it_and_its_neighbours_Å": "C 0.00 0.00 -0.98; Ir -1.49 0.81 0.07; Ir -0.05 -1.70 0.07; Ir 1.46 0.84 0.13; Ir 1.39 -0.82 -2.24; Ir -0.01 1.62 -2.24"}}, {"site_under_the_outermost_atoms_Å": 4.4, "the_guest_lies": "beside or over the vacancy, rather than in it", "formation_energy_eV": {"rev-vdW-DF2": 4.57, "RPBE": 4.61, "BEEF-vdW": 4.52, "r²SCAN+rVV10": 4.82, "range": "0.30 eV, 6% of their mean size", "signs": "agree"}, "in_rev-vdW-DF2": {"move_off_the_site_Å": 1.81, "height_over_the_clean_face's_outermost_atoms_Å": -3.36, "nearest_neighbours_Å": {"Ir": [2.01, 2.01, 2.02, 2.02, 2.09]}, "bader_charge_e": -0.5, "largest_move_of_a_film_atom_Å": 0.1, "it_and_its_neighbours_Å": "C 0.00 0.00 -3.36; Ir 0.06 1.68 -4.46; Ir 1.49 -0.79 -4.46; Ir 0.04 -1.61 -2.15; Ir -1.38 0.84 -2.15; Ir 1.47 0.85 -2.14"}}], "doubts": ["Some of these results are doubtful; see the notes after them."], "notes_on_the_results": {"doubts": ["The state at 0.0 Å isn't the lowest that was found. A structure with the guest over 2.4 Å from the site lies 0.86 eV lower, in rev-vdW-DF2 on the structures' mesh, and such structures weren't sought for themselves."]}, "run_times": ["rev-vdW-DF2 single points on a crystal at several volumes in VASP (1 atoms): 359 s on 16 vCPUs (AMD EPYC).", "RPBE single points on a crystal at several volumes in VASP (1 atoms): 35 s on 16 vCPUs (AMD EPYC).", "BEEF-vdW single points on a crystal at several volumes in VASP (1 atoms): 226 s on 16 vCPUs (Intel Xeon).", "r²SCAN+rVV10 single points on a crystal at several volumes in VASP (1 atoms): 80 s on 16 vCPUs (AMD EPYC).", "a search with the learned potential PET-MAD, 4 runs (54 atoms): 49 to 114 s each on 16 vCPUs (AMD EPYC, Intel Xeon).", "rev-vdW-DF2 relaxation of a slab in VASP, with the learned potential PET-MAD choosing the steps, 8 runs (54 atoms): 720 to 1,273 s each on 16 vCPUs (AMD EPYC).", "rev-vdW-DF2 single point on a slab in VASP, with Bader's charges by critic2, 5 runs (54 atoms): 440 to 624 s each on 16 vCPUs (AMD EPYC).", "RPBE, BEEF-vdW and r²SCAN+rVV10 single points on a slab in VASP, 4 runs (54 atoms): 1,886 to 3,716 s each on 16 vCPUs (AMD EPYC).", "rev-vdW-DF2 test for spin in VASP, 4 runs (54 atoms): 1,336 to 7,338 s each on 16 vCPUs (AMD EPYC, Intel Xeon).", "rev-vdW-DF2 relaxation of a molecule, and its single points in four functionals, in VASP, 2 runs (2 to 5 atoms): 132 to 153 s each on 16 vCPUs (AMD EPYC)."]}